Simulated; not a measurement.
{"subject": "β-Ga₂O₃ with Ta on 8.33% of the Ga sites (3.2×10²¹ cm⁻³)", "series": ["Dopants on 8.33% of the Ga sites of β-Ga₂O₃ (3.2×10²¹ cm⁻³)", "Ta on Ga in β-Ga₂O₃"], "host": {"name": "β-Ga₂O₃", "space_group": "C2/m", "conventional_vectors_ang": {"a": [12.256, 0.0, 0.005], "b": [0.0, 3.04, 0.0], "c": [-1.389, 0.0, 5.641]}, "about": "Its lattice was relaxed beforehand in our DFT code, with r²SCAN.", "conduction_edge_at": "Γ", "valence_edge_at": "a point 0.70 Å⁻¹ from Γ"}, "cell": {"about": "One neutral dopant in a periodic cell with the undoped lattice, so the dopants form an ordered array, all of them substitutional, with no pairs, clusters or compensating defects. It doesn't show whether so much can be dissolved, or how much of it would be active in a real sample. In particular, one neutral dopant can't form a negative DX centre by taking another's electron.", "formula": "Ga11O18Ta", "nearest_dopants_apart_ang": 5.8, "vectors_ang": [[-1.389, 0.0, 5.641], [6.128, 4.56, 0.002], [-6.128, 4.56, -0.002]]}, "structure": {"method": "r²SCAN in VASP 6.6.1 (our patched build), on a k-mesh of 4×4×4, shifted off Γ, with our own optimiser. PBEsol first relaxed 12 starts with no symmetry in a cell of 60 atoms: the dopant on each of the 2 distinct sites, and on the best one or two, with its neighbours moved out or in, with a bond broken in either of two ways, and shaken. r²SCAN then relaxed the lowest few there, each with the symmetry that it nearly had, and the best once more with no symmetry and a bond stretched. That search was repeated in a cell of 30 atoms, where free electrons cost more, and its best form, if new, was tried too. The lowest, and up to five others that might be lower at this concentration, were then relaxed in this cell. A form with less symmetry is taken only if it's lower by about 0.03 eV. In r²SCAN, a dopant whose valence differs from the replaced atom's began with a moment, and unless one is given lost it, or was lower without it. A hybrid's own relaxation, which wasn't run, might trap a carrier that this leaves free.", "known_error": "The search can miss a lower form for a dopant with two or more spare electrons. ", "site": "Ga 4i, beside 6 O", "point_group": "m", "keeps_the_site's_symmetry": true, "dopant's_move_ang": 0.05, "bonds_ang": ["O 1.973", "O 2.028", "O 2.028", "O 2.057", "O 2.143", "O 2.143"], "moment_bohr_magnetons": 1.22, "the_replaced_atom's_bonds_ang": ["O 1.938", "O 1.945", "O 1.945", "O 2.012", "O 2.073", "O 2.073"], "atoms_near_the_dopant_ang": ["Ta 0.000 0.000 0.000", "O 1.953 0.000 0.281", "O -0.415 1.624 1.142", "O -0.415 -1.623 1.142", "O -1.921 0.000 -0.735", "O 0.157 1.602 -1.415", "O 0.157 -1.601 -1.415"], "other_forms": [{"energy_over_it_eV": 0.85, "site": "Ga 4i, beside 4 O", "point_group": "m", "keeps_the_site's_symmetry": true, "dopant's_move_ang": 0.37, "bonds_ang": ["O 1.854", "O 1.887", "O 2.056", "O 2.056"]}]}, "lattice_strain": {"method": "r²SCAN in VASP 6.6.1 (our patched build): the doped cell's stress, less the undoped cell's and corrected for the plane waves' cutoff and the forces left on its atoms, over the host's stiffness. This is the strain that would free the cell, to first order, averaged over the dopant's orientations. It includes the free carriers' own effect. The bands below are at the undoped lattice, and the gap's further change is the undoped host's under this strain, in r²SCAN.", "known_error": "Against measured lattices, for 17 dopants in Si, Ge, diamond, GaAs, GaSb and two oxides, the median error in the strain over the dopants' density was 0.25 Å³, or 9%, with every sign right, which passed our check. In those oxides, Nb's in SrTiO₃ was 1% too large, and Sn's in In₂O₃ 37% too small. It has no layered host. ", "mean_linear_strain_percent": 1.242, "by_axis_percent": {"along a": 0.965, "along b": 1.812, "normal to a and b": 0.947}, "linear_strain_over_the_dopants'_density_ang3": 3.91, "gap's_further_change_eV": -0.293}, "bands": {"method": "Each method is a self-consistent run in VASP 6.6.1 (our patched build) on the structure above, with a Gaussian smearing of 0.08 eV and no spin–orbit coupling. Our own script unfolds its orbitals by projecting them on the host's Bloch states. A doped cell's band edge is where most of the weight of the host's edge state has gone, so the dopant's own states may lie in the gap beyond it. Where the dopant splits degenerate states, an edge or valley is the mean of those that fold onto one k-point of the cell. Changes are from the same cell with no dopant, and an edge's own shift is against the mean potential at the cores of the host's atoms beyond the dopant's neighbours. A share on an atom is that of the weight within all the atoms' spheres. Carriers count as free where over half of their orbital (or 35%, if that gives a whole number of them) lies on the host's few states nearest the edge, or nearly all on its nearest dozen, and the edge itself holds some. Two filled orbitals that share one such state evenly count as one. The plane waves reach 430 eV, with the PAW files Ga_d_GW, O_GW and Ta_pv. The undoped host's Fermi surface for that many carriers comes from fine k-meshes of its primitive cell, in the same method, at 0 K, and gives the rigid bands' values. The unfolded band's shift and slope at one pair of k-points then give the values with the dopant, and those with the same carriers in a uniform background in its place. Those points lie away from the array's Bragg planes, on HSE06's surface for the nearest of 0.5, 1, 2 or 3 carriers in the cell. An ordered array also slows an orbital just by mixing in the host's states that it folds nearby, as a random alloy wouldn't. So the slope is divided by that which the same mixture of up to 14 of the nearest would have in the rigid bands. The Fermi level and the edges keep the array's repulsion between those states, except among nearly level ones, whose mean is taken. The optical mass is ne²/ε₀ωp², with ωp unscreened, so a measured plasma edge lies lower by about √ε∞. It has no enhancement by phonons. None of these functionals has the carriers' dynamical screening, which narrows a real doped crystal's gap, and only the hybrid has part of their exchange. The absorption edge is the lowest vertical transition that the carriers don't block, whether or not it's allowed, with no excitons or band tails. The band that holds no carriers is taken to shift as its edge does. Levels are from the doped cell's valence edge, and their ranges are over the k-points that were run. The dopant's own are the states with over a quarter of their weight on it, within the energies that were looked at.", "known_error": "The masses missed our check against measured plasma energies: for 10 pairs of host and dopant, HSE06's median error was 32%, and the meta-GGAs' 19 to 34%. In HSE06, Mo in In₂O₃ got no mass, and counts as a miss. P in Ge was within 1%, Sn in In₂O₃ about 10% too light, C in GaAs 45% too heavy, and Nb in SrTiO₃ 65% too light. Two labs' masses for Al in ZnO themselves differ by a factor of 1.8. The rise of the absorption edge, or of the Fermi level over the valence edge, missed our check: for 10 donors in oxides and GaN, HSE06's was always above the measured one, by a median of 0.24 eV, or 82%, and the meta-GGAs' by 0.23 to 0.29 eV. It had the right order in 39 of the 41 pairs of one lab's samples that differ by over 0.05 eV. The gap's narrowing by carriers missed our check: for Si in β-Ga₂O₃ and Zn in GaAs, HSE06 gave only about 12% of that inferred from measurements, and the meta-GGAs about 5%. Which of a dopant's carriers are bound, and its own levels, weren't checked against measurements, and one dopant in a cell can't be a mixture of charge states. Mo on 6.25% of In₂O₃'s In sites has no free electrons here in HSE06, though measured Mo-doped films have 2 to 5×10²⁰ cm⁻³. In our tests on F in ZnO and Al in Si, a cutoff of 620 eV with finer grids moved the meta-GGAs' change of gap, Fermi level and mass by at most 1%. For Al in 54 atoms of Si, a finer k-mesh moved HSE06's by 3%, 1% and under 1%. The array's shape matters. For 147 dopants in two shapes of cell, scaled to one concentration, r²SCAN's change of gap differed by a median of 0.012 eV (28% of it), and for one in ten by over 0.04 eV, or more than its own size. Between two shapes of cell, for 120 donors and acceptors in r²SCAN, the dopant's effect on the Fermi level differed by a median of 0.006 eV (2% of its depth), and for one in ten by over 0.04 eV (9%). Its effect on the mass differed by under 4% of the mass for nine in ten. ", "HSE06, a screened hybrid": {"k_mesh": "3×3×3, through Γ", "spin": "It was started with a moment, and the array's moments are all parallel. An edge's level is the two spins' mean.", "outcome": "States that aren't host-like lie at the Fermi level and pin it, so each dopant gives about 0.64 free electrons to the host's conduction band, or 2.0×10²¹ cm⁻³. That is our estimate of what the band holds once it has one Fermi level with those states, whose own levels are held fixed. The run's coarse k-mesh counts 0.65. It's more sensitive still to the dopant's bonds, which are r²SCAN's in every method. ", "moment_bohr_magnetons": {"cell": 1.34, "in_the_dopant's_sphere": 0.96, "in_its_neighbours'": -0.01}, "undoped_gap_eV": 4.151, "gap_change_eV": 0.129, "conduction_edge": {"shift_eV": -0.017, "weight_kept_percent": 68, "on_the_dopant_percent": 14.0, "split_in_the_majority_spin_between": [{"shift_eV": -0.514, "weight_percent": 28}, {"shift_eV": 0.038, "weight_percent": 68}], "minority_spin_over_majority_eV": -0.11}, "valence_edge": {"shift_eV": -0.147, "weight_kept_percent": 95, "on_the_dopant_percent": 0.2, "minority_spin_over_majority_eV": 0.005}, "free_electrons": {"with_the_dopant": {"fermi_level_above_the_conduction_edge_eV": 1.489, "fermi_level_above_the_valence_edge_eV": 5.77, "absorption_edge's_rise_eV": 1.635, "optical_mass_in_electron_masses": 0.502, "unscreened_plasma_energy_eV": 2.36}, "undoped_with_rigid_bands": {"fermi_level_above_the_conduction_edge_eV": 1.553, "absorption_edge's_rise_eV": 1.572, "optical_mass_in_electron_masses": 0.498, "optical_mass_by_axis": {"along a": 0.517, "along b": 0.49, "normal to a and b": 0.489}, "unscreened_plasma_energy_eV": 2.37, "states_at_the_fermi_level_per_eV_cm3": 2.6e+21}}, "conduction_band_at_the_level_that_0.5_electrons_for_each_dopant_would_reach": {"slope_over_the_undoped_band's": 0.99, "with_only_the_seven_nearest_put_down_to_the_array": 0.98, "with_the_array's_own_slowing": 0.96, "weight_kept_percent": 90, "on_the_dopant_percent": 4.9, "mostly_in_its_shell": "d", "on_the_replaced_atom_when_undoped_percent": 4.2}, "impurity_bands_in_the_gap": [{"spin": "majority", "mean_eV": 4.04, "range_eV": [3.78, 4.14], "filled_percent": 100, "on_the_dopant_percent": 78, "on_its_neighbours_percent": 10, "can_hold_electrons": 1}], "dopant's_own_levels": [{"shell": "d", "lies": "in the gap", "spin": "majority", "mean_eV": 4.05, "range_eV": [3.78, 4.34], "filled_percent": 100, "on_the_dopant_percent": 77}, {"shell": "d", "lies": "in the conduction band", "spin": "majority", "mean_eV": 5.78, "range_eV": [5.56, 5.9], "filled_percent": 33, "on_the_dopant_percent": 74}, {"shell": "d", "lies": "in the conduction band", "spin": "majority", "mean_eV": 6.52, "range_eV": [6.48, 6.6], "filled_percent": 0, "on_the_dopant_percent": 72}, {"shell": "d", "lies": "in the conduction band", "spin": "minority", "mean_eV": 7.08, "range_eV": [6.56, 7.46], "filled_percent": 0, "on_the_dopant_percent": 64}], "energies_looked_at_eV": [-1.1, 7.8]}, "r²SCAN, a meta-GGA": {"k_mesh": "6×6×6, shifted off Γ", "spin": "It was started with a moment, and the array's moments are all parallel. An edge's level is the two spins' mean.", "outcome": "States that aren't host-like lie at the Fermi level and pin it, so each dopant gives about 0.67 free electrons to the host's conduction band, or 2.1×10²¹ cm⁻³. That is our estimate of what the band holds once it has one Fermi level with those states, whose own levels are held fixed. The run's coarse k-mesh counts 0.75. It's more sensitive still to the dopant's bonds, which are r²SCAN's in every method. ", "moment_bohr_magnetons": {"cell": 1.24, "in_the_dopant's_sphere": 0.89, "in_its_neighbours'": 0.01}, "undoped_gap_eV": 2.965, "gap_change_eV": 0.204, "conduction_edge": {"shift_eV": 0.048, "weight_kept_percent": 84, "on_the_dopant_percent": 8.0, "split_in_the_majority_spin_between": [{"shift_eV": -0.01, "weight_percent": 84}, {"shift_eV": 0.567, "weight_percent": 12}], "minority_spin_over_majority_eV": 0.116}, "valence_edge": {"shift_eV": -0.157, "weight_kept_percent": 92, "on_the_dopant_percent": 0.2, "minority_spin_over_majority_eV": 0.006}, "free_electrons": {"with_the_dopant": {"fermi_level_above_the_conduction_edge_eV": 1.567, "fermi_level_above_the_valence_edge_eV": 4.736, "absorption_edge's_rise_eV": 1.775}, "undoped_with_rigid_bands": {"fermi_level_above_the_conduction_edge_eV": 1.568, "absorption_edge's_rise_eV": 1.575, "optical_mass_in_electron_masses": 0.528, "optical_mass_by_axis": {"along a": 0.547, "along b": 0.518, "normal to a and b": 0.518}, "unscreened_plasma_energy_eV": 2.36, "states_at_the_fermi_level_per_eV_cm3": 2.8e+21}, "rigid_bands'_change_with_spin_orbit_coupling": {"fermi_level's_depth_eV": -0.001, "optical_mass_percent": 0}}, "dopant's_own_levels": [{"shell": "d", "lies": "in the conduction band", "spin": "majority", "mean_eV": 3.71, "range_eV": [3.32, 3.86], "filled_percent": 100, "on_the_dopant_percent": 75}, {"shell": "d", "lies": "in the conduction band", "spin": "majority", "mean_eV": 4.86, "range_eV": [4.46, 5.14], "filled_percent": 17, "on_the_dopant_percent": 70}, {"shell": "d", "lies": "in the conduction band", "spin": "majority", "mean_eV": 5.13, "range_eV": [5.08, 5.31], "filled_percent": 0, "on_the_dopant_percent": 72}, {"shell": "d", "lies": "in the conduction band", "spin": "minority", "mean_eV": 5.66, "range_eV": [5.28, 6.17], "filled_percent": 0, "on_the_dopant_percent": 68}], "energies_looked_at_eV": [-1.1, 6.7], "notes": ["We couldn't follow the unfolded band at the sampled k-points, where the dopant mixes strongly with it or another band crosses it, so it's given no mass, and its Fermi level takes the host's band as rigid beyond the edge."]}, "TASK, a meta-GGA made for band gaps": {"k_mesh": "6×6×6, shifted off Γ", "spin": "It was started with a moment, and the array's moments are all parallel. An edge's level is the two spins' mean.", "outcome": "States that aren't host-like lie at the Fermi level and pin it, so each dopant gives about 0.4 free electrons to the host's conduction band, or 1.3×10²¹ cm⁻³. That is our estimate of what the band holds once it has one Fermi level with those states, whose own levels are held fixed. The run's coarse k-mesh counts 0.39. It's more sensitive still to the dopant's bonds, which are r²SCAN's in every method. ", "moment_bohr_magnetons": {"cell": 1.61, "in_the_dopant's_sphere": 1.18, "in_its_neighbours'": -0.09}, "undoped_gap_eV": 4.06, "gap_change_eV": 0.138, "conduction_edge": {"shift_eV": 0.01, "weight_kept_percent": 60, "on_the_dopant_percent": 19.0, "split_in_the_majority_spin_between": [{"shift_eV": -0.127, "weight_percent": 60}, {"shift_eV": 0.292, "weight_percent": 36}], "minority_spin_over_majority_eV": 0.274}, "valence_edge": {"shift_eV": -0.128, "weight_kept_percent": 96, "on_the_dopant_percent": 0.2, "minority_spin_over_majority_eV": 0.002}, "free_electrons": {"with_the_dopant": {"fermi_level_above_the_conduction_edge_eV": 1.193, "fermi_level_above_the_valence_edge_eV": 5.391, "absorption_edge's_rise_eV": 1.335, "optical_mass_in_electron_masses": 0.493, "unscreened_plasma_energy_eV": 1.88}, "undoped_with_rigid_bands": {"fermi_level_above_the_conduction_edge_eV": 1.135, "absorption_edge's_rise_eV": 1.141, "optical_mass_in_electron_masses": 0.466, "optical_mass_by_axis": {"along a": 0.487, "along b": 0.459, "normal to a and b": 0.454}, "unscreened_plasma_energy_eV": 1.94, "states_at_the_fermi_level_per_eV_cm3": 2.1e+21}}, "conduction_band_at_the_level_that_0.5_electrons_for_each_dopant_would_reach": {"slope_over_the_undoped_band's": 0.95, "with_only_the_seven_nearest_put_down_to_the_array": 0.93, "with_the_array's_own_slowing": 0.91, "weight_kept_percent": 86, "on_the_dopant_percent": 7.3, "mostly_in_its_shell": "d", "on_the_replaced_atom_when_undoped_percent": 4.2}, "dopant's_own_levels": [{"shell": "d", "lies": "in the conduction band", "spin": "majority", "mean_eV": 4.41, "range_eV": [4.14, 4.63], "filled_percent": 100, "on_the_dopant_percent": 77}, {"shell": "d", "lies": "in the conduction band", "spin": "majority", "mean_eV": 5.57, "range_eV": [5.18, 6.06], "filled_percent": 38, "on_the_dopant_percent": 73}, {"shell": "d", "lies": "in the conduction band", "spin": "majority", "mean_eV": 6.04, "range_eV": [6.0, 6.25], "filled_percent": 0, "on_the_dopant_percent": 75}, {"shell": "d", "lies": "in the conduction band", "spin": "minority", "mean_eV": 7.36, "range_eV": [6.91, 8.06], "filled_percent": 0, "on_the_dopant_percent": 58}], "energies_looked_at_eV": [-1.1, 7.7]}, "LAK, a meta-GGA made for gaps and bonding": {"k_mesh": "6×6×6, shifted off Γ", "spin": "It was started with a moment, and the array's moments are all parallel. An edge's level is the two spins' mean.", "outcome": "States that aren't host-like lie at the Fermi level and pin it, so each dopant gives about 0.62 free electrons to the host's conduction band, or 2.0×10²¹ cm⁻³. That is our estimate of what the band holds once it has one Fermi level with those states, whose own levels are held fixed. The run's coarse k-mesh counts 0.67. It's more sensitive still to the dopant's bonds, which are r²SCAN's in every method. ", "moment_bohr_magnetons": {"cell": 1.34, "in_the_dopant's_sphere": 0.95, "in_its_neighbours'": 0.02}, "undoped_gap_eV": 3.246, "gap_change_eV": 0.192, "conduction_edge": {"shift_eV": 0.043, "weight_kept_percent": 69, "on_the_dopant_percent": 16.0, "split_in_the_majority_spin_between": [{"shift_eV": -0.049, "weight_percent": 68}, {"shift_eV": 0.406, "weight_percent": 27}], "minority_spin_over_majority_eV": 0.184}, "valence_edge": {"shift_eV": -0.15, "weight_kept_percent": 93, "on_the_dopant_percent": 0.2, "minority_spin_over_majority_eV": 0.007}, "free_electrons": {"with_the_dopant": {"fermi_level_above_the_conduction_edge_eV": 1.522, "fermi_level_above_the_valence_edge_eV": 4.961, "absorption_edge's_rise_eV": 1.717, "optical_mass_in_electron_masses": 0.543, "unscreened_plasma_energy_eV": 2.24}, "undoped_with_rigid_bands": {"fermi_level_above_the_conduction_edge_eV": 1.491, "absorption_edge's_rise_eV": 1.497, "optical_mass_in_electron_masses": 0.513, "optical_mass_by_axis": {"along a": 0.531, "along b": 0.505, "normal to a and b": 0.505}, "unscreened_plasma_energy_eV": 2.3, "states_at_the_fermi_level_per_eV_cm3": 2.7e+21}}, "conduction_band_at_the_level_that_0.5_electrons_for_each_dopant_would_reach": {"slope_over_the_undoped_band's": 0.95, "with_only_the_seven_nearest_put_down_to_the_array": 0.93, "with_the_array's_own_slowing": 0.91, "weight_kept_percent": 89, "on_the_dopant_percent": 6.2, "mostly_in_its_shell": "d", "on_the_replaced_atom_when_undoped_percent": 4.2}, "dopant's_own_levels": [{"shell": "d", "lies": "in the conduction band", "spin": "majority", "mean_eV": 3.75, "range_eV": [3.44, 3.93], "filled_percent": 100, "on_the_dopant_percent": 76}, {"shell": "d", "lies": "in the conduction band", "spin": "majority", "mean_eV": 5.1, "range_eV": [4.72, 5.48], "filled_percent": 23, "on_the_dopant_percent": 70}, {"shell": "d", "lies": "in the conduction band", "spin": "majority", "mean_eV": 5.47, "range_eV": [5.42, 5.62], "filled_percent": 0, "on_the_dopant_percent": 73}, {"shell": "d", "lies": "in the conduction band", "spin": "minority", "mean_eV": 6.17, "range_eV": [5.79, 6.67], "filled_percent": 0, "on_the_dopant_percent": 64}], "energies_looked_at_eV": [-1.1, 6.9]}, "agreement": "The methods disagree on the number of free carriers. At the undoped lattice the gap widens in HSE06, r²SCAN, TASK and LAK. Against the rigid bands', the optical mass changes by no more than 8% in HSE06, TASK and LAK."}, "run_times": ["PBEsol relaxation of a doped cell in VASP, 24 runs (30 to 60 atoms): 61 to 1,608 s each on 8 vCPUs (AMD EPYC, Intel Xeon).", "r²SCAN relaxation of a doped cell in VASP, 16 runs (30 to 60 atoms): 833 to 3,593 s each on 32 vCPUs (AMD EPYC, Intel Xeon).", "r²SCAN stress of the doped cell in VASP (30 atoms): 1,473 s on 32 vCPUs (AMD EPYC).", "r²SCAN stress of the undoped cell in VASP (30 atoms): 1,010 s on 16 vCPUs (AMD EPYC).", "r²SCAN bands of the doped cell in VASP (30 atoms): 763 s on 32 vCPUs (AMD EPYC).", "r²SCAN bands of the undoped cell in VASP (30 atoms): 907 s on 16 vCPUs (AMD EPYC).", "r²SCAN bands of the undoped cell with carriers in a uniform background in VASP (30 atoms): 918 s on 16 vCPUs (AMD EPYC).", "TASK bands of the doped cell in VASP (30 atoms): 1,262 s on 32 vCPUs (AMD EPYC).", "TASK bands of the undoped cell in VASP (30 atoms): 746 s on 16 vCPUs (AMD EPYC).", "LAK bands of the doped cell in VASP (30 atoms): 1,036 s on 32 vCPUs (AMD EPYC).", "LAK bands of the undoped cell in VASP (30 atoms): 628 s on 16 vCPUs (AMD EPYC).", "HSE06 bands of the doped cell in VASP (30 atoms): 6,690 s on 32 vCPUs (AMD EPYC).", "HSE06 bands of the undoped cell in VASP (30 atoms): 3,054 s on 32 vCPUs (AMD EPYC)."]}